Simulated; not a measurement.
{"formula": "Tl2YNpSe4", "space_group": "P2/m", "property": "electric field gradients and quadrupole couplings", "method": {"name": "r²SCAN+rVV10", "program": "dft", "known_error": "In our tests on 74 crystals, none a known magnet or with a U, 83 quadrupole couplings lay typically 10% from the measured ones, but small ones can be far off, and in four salts with nearly degenerate d orbitals Fe's Mössbauer splittings were mostly 1.6 to 3 times too large."}, "notes": ["The gradients are for atoms at rest. Vzz is the tensor's principal value of largest size. A site's number counts its element's sites in the structure's order.", "Spin–orbit coupling is left out, which can move the gradients at and beside Tl and Np. In our tests it moved some heavy elements' by next to nothing, and Bi's in Bi₂Se₃ by over half.", "We haven't compared a gradient at Tl1 and Tl2 with measurement, so the known error doesn't cover it.", "The gradients are those of the magnetic state, whose order, uneven filling of the orbitals or slight distortion can give a site a gradient or an asymmetry that the structure's symmetry forbids. Where it makes a site's atoms differ, the largest is given.", "The remaining notes are on the crystal's structure and ground state.", "A partly filled 5f shell has several states in r²SCAN, and a calculation can end in one that is up to 0.1 eV per atom above the lowest, with another gap and another ranking of the magnetic orders.", "The ground state's moments on neptunium are the spins alone, without the orbital moments that spin–orbit coupling brings. The real moments on neptunium, and their order, may be quite different, or they may vanish.", "r²SCAN puts the filled 5f levels of neptunium too high and the empty ones too low, so the real gap may be much wider than r²SCAN's.", "With spin–orbit coupling a gap in r²SCAN+rVV10 is usually too narrow, so it needn't be nearer the real one than the gap without.", "r²SCAN+rVV10 can choose the wrong magnetic order, or give one to a crystal that really has none."], "values": {"sites": {"Tl1": {"Vzz_1e21_V_per_m2": -5.79, "asymmetry": 0.12}, "Tl2": {"Vzz_1e21_V_per_m2": -4.73, "asymmetry": 0.04}, "Y": {"Vzz_1e21_V_per_m2": 1.05, "asymmetry": 0.1}, "Np": {"Vzz_1e21_V_per_m2": null}, "Se1": {"Vzz_1e21_V_per_m2": 2.8, "asymmetry": 0.77, "Vzz_axis": "at 54° to its shortest bond (to Y)"}, "Se2": {"Vzz_1e21_V_per_m2": 4.0, "asymmetry": 0.57, "Vzz_axis": "at 45° to its shortest bond (to Y)"}}}, "structure": {"cell": {"a": 7.291, "b": 4.202, "c": 8.03, "beta": 107.56}, "sites": [["Tl", "1a", 0, 0, 0], ["Tl", "1e", 0.5, 0.5, 0], ["Y", "1f", 0, 0.5, 0.5], ["Np", "1g", 0.5, 0, 0.5], ["Se", "2m", 0.2301, 0, 0.707], ["Se", "2n", 0.2575, 0.5, 0.2908]], "relaxed_in": "r²SCAN+rVV10", "starting_structure": "a calculated one from the Alexandria database"}, "ground_state": {"method": "r²SCAN+rVV10", "program": "dft", "energy_above_hull_meV_per_atom": 3, "magnetic_order": "antiferromagnetic"}, "notes_on_the_results": {"notes": ["In 10²¹ V/m², Vzz comes out as +11.2 (asymmetry 0.18) at Np. That isn't given as a value, since the f shell may be partly filled, and this calculation can't be relied on for which of its orbitals are filled.", "By Löwdin's projections, Se1's p orbital along the axis of Vzz holds 1.53 electrons, and the two across it 1.57 each on average; Se2's p orbital along the axis of Vzz holds 1.51 electrons, and the two across it 1.55 each on average. These counts move charge from anions to cations, so they compare only between sites with like neighbours, and to about 0.03 electron. In our tests an imbalance of under 0.2 electron followed the gradient poorly."]}, "run_times": {"this_property": ["r²SCAN+rVV10 single point with electric field gradients (16 atoms, 84 k-points, spin-polarised): 2.0 min on 16 vCPUs (Intel Xeon).", "r²SCAN+rVV10 single point (16 atoms, 84 k-points, spin-polarised): 54 s on 16 vCPUs (AMD EPYC).", "Together these used 46 vCPU-minutes."]}}